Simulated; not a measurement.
{"formula": "Pt3Ga7", "space_group": "Im-3m", "property": "Raman spectrum", "method": {"name": "harmonic modes at Γ, from force constants by perturbation theory in r²SCAN", "program": "The DFT code, with our own scripts for the modes and their symmetries", "known_error": "In our tests on 8 metals, half of 23 measured Raman lines were met within 2.1%, but three were 13 to 15% off."}, "notes": ["The lines' areas aren't calculated.", "The k-points can move a metal's low modes far: in our tests a denser mesh raised one by half in one metal, and made a large imaginary one real in another.", "The values leave out spin–orbit coupling."], "caution": "Some of these results are doubtful; see the notes after them.", "structure": {"cell": {"a": 8.797}, "sites": [["Pt", "12e", 0.3412, 0, 0], ["Ga", "12d", 0.25, 0, 0.5], ["Ga", "16f", 0.1642, 0.1642, 0.1642]], "relaxed_in": "r²SCAN", "starting_structure": "a calculated one from the Materials Project"}, "values": {"lines_allowed_by_symmetry": 9, "strongest_line_cm-1": null, "strongest_line_percent_of_area": null, "strongest_line_efficiency_1e-9_per_cm_per_sr": null, "total_efficiency_1e-9_per_cm_per_sr": null, "lines": [{"frequency_cm-1": 99, "symmetry": "T2g", "kinetic_energy_and_motion": "Ga 59%, Pt 41%"}, {"frequency_cm-1": 116, "symmetry": "T2g", "kinetic_energy_and_motion": "Ga 52%, Pt 48%"}, {"frequency_cm-1": 118, "symmetry": "Eg", "kinetic_energy_and_motion": "Pt 63%, Ga 37%"}, {"frequency_cm-1": 149, "symmetry": "T2g", "kinetic_energy_and_motion": "Ga 98%"}, {"frequency_cm-1": 160, "symmetry": "A1g", "kinetic_energy_and_motion": "Pt 90%"}, {"frequency_cm-1": 183, "symmetry": "T2g", "kinetic_energy_and_motion": "Ga 91%"}, {"frequency_cm-1": 210, "symmetry": "A1g", "kinetic_energy_and_motion": "Ga 90%"}, {"frequency_cm-1": 214, "symmetry": "Eg", "kinetic_energy_and_motion": "Ga 74%, Pt 26%"}, {"frequency_cm-1": 238, "symmetry": "Eg", "kinetic_energy_and_motion": "Ga 90%"}], "optical_modes_by_where_symmetry_allows_them": {"Raman": "2A1g + 3Eg + 4T2g", "infrared": "5T1u", "neither Raman nor infrared": "A2g + A2u + Eu + 3T1g + 3T2u"}}, "ground_state": {"method": "r²SCAN", "program": "dft", "energy_above_hull_meV_per_atom": 9, "magnetic_order": "none"}, "notes_on_the_results": {"notes": ["In r²SCAN the crystal has no gap, so any laser would be in resonance.", "A separate calculation of its harmonic spectrum, by frozen waves, found no imaginary mode at its own wavevectors."]}, "run_times": {"this_property": ["r²SCAN DFPT Γ-point phonons with their ground state (20 atoms, 7×7×7 k-mesh): 42 min on 16 vCPUs (AMD EPYC)."]}}